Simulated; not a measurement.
{"formula": "BeTe", "space_group": "F-43m", "property": "the elastic constants, and the bulk, shear and Young's moduli", "method": {"name": "small strains, starting from the crystal as relaxed in r²SCAN+rVV10", "program": "our DFT code", "run_in": "r²SCAN+rVV10", "as_run": ["Our DFT code strained the relaxed crystal, in r²SCAN+rVV10."], "in_general": "The cell is strained slightly along each independent direction, its atoms are relaxed, and the elastic constants are read from the stresses, in the ground state's own method and magnetic order. The moduli are Hill's means for a dense polycrystal at 0 K. They say how a perfect crystal gives at first, and nothing of when it yields or breaks. Our DFT code, VASP or ABINIT gives the forces and stresses, and our own scripts fit the constants to them. Outside our DFT code they also relax the atoms, and they correct VASP's stress for its cutoff."}, "notes": ["Our DFT code strained the relaxed crystal, in r²SCAN+rVV10."], "values": {"bulk_modulus_in_GPa": 61, "shear_modulus_in_GPa": 43, "Young's_modulus_in_GPa": 104}, "structure": {"cell": {"a": 5.638}, "sites": [["Be", "4a", 0, 0, 0], ["Te", "4c", 0.25, 0.25, 0.25]], "relaxed_in": "r²SCAN+rVV10", "starting_structure": "a calculated one from the Materials Project"}, "notes_on_the_results": {"notes": ["Elastic constants in GPa (atoms relaxed under strains of about 1%): C₁₁ = 103, C₁₂ = 39.9, C₄₄ = 53.0.", "A polycrystal, by Hill's mean: bulk modulus 60.8 GPa, shear modulus 42.9 GPa, Young's modulus 104 GPa, Poisson's ratio 0.21."]}, "run_times": {"this_calculation": ["Our DFT code, r²SCAN+rVV10 relaxation in a fixed cell for the elastic constants, 2 runs (2 atoms, 432 k-points, 3 steps): 12 to 13 s each on 4 vCPUs (Intel Xeon)."]}}